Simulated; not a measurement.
{"formula": "ZnIn2SnO6", "space_group": "R3", "property": "electronic permittivity and Born charges", "method": {"name": "HSE06 perturbation theory, with the ions held, on the structure from r²SCAN", "program": "dft", "known_error": "In our tests of HSE06 on 19 crystals without moments, the electronic permittivity was typically 2% from the measured one, and at worst 35% too low."}, "notes": ["Those differ slightly, which adds to the error of any difference between the runs, and can by itself fail a check.", "The indices and the reflectance, at normal incidence, hold well below the gap and above the vibrations, and the polarisability is by Clausius and Mossotti's relation. A single permittivity is a mean over directions, and the single index and the reflectance follow from the mean electronic permittivity. The principal indices are listed lowest first, and the birefringence is their spread.", "Tensors have x along a and y in the plane of a and b, and a Born tensor is that of the atom at its site's listed position, with a row for each direction of the field. An element's sites are numbered in the structure's order.", "The structure's stability wasn't tested in HSE06.", "The values leave out spin–orbit coupling.", "The remaining notes are on the crystal's structure and ground state.", "The gap of an oxide of Zn, Cd, In or tetravalent Sn in r²SCAN is often half the real one."], "caution": "Some of these results are doubtful; see the notes after them.", "structure": {"cell": {"a": 5.398, "c": 14.326}, "sites": [["Zn", "3a", 0, 0, 0], ["In", "3a", 0, 0, 0.2199], ["In", "3a", 0, 0, 0.7235], ["Sn", "3a", 0, 0, 0.5121], ["O", "9b", 0.012, 0.7118, 0.6112], ["O", "9b", 0.0198, 0.3137, 0.1135]], "relaxed_in": "r²SCAN", "starting_structure": "a calculated one from the Alexandria database"}, "values": {"electronic_permittivity": 4.09, "refractive_index": 2.02, "principal_refractive_indices": [1.989, 2.04, 2.04], "birefringence": 0.051, "reflectance_below_the_gap": 0.115, "electronic_polarisability_Å3_per_formula_unit": 14.6, "electronic_permittivity_tensor": [[4.16, 0, 0], [0, 4.16, 0], [0, 0, 3.96]], "born_charges_e": [{"site": "Zn", "mean": 2.48, "tensor": [[2.5, 0.05, 0], [-0.05, 2.5, 0], [0, 0, 2.44]]}, {"site": "In1", "mean": 3.34, "tensor": [[3.5, -0.13, 0], [0.13, 3.5, 0], [0, 0, 3.02]]}, {"site": "In2", "mean": 3.43, "tensor": [[3.37, 0, 0], [0, 3.37, 0], [0, 0, 3.56]]}, {"site": "Sn", "mean": 4.01, "tensor": [[4.08, 0.13, 0], [-0.13, 4.08, 0], [0, 0, 3.88]]}, {"site": "O1", "mean": -2.2, "tensor": [[-2.07, 0.13, -0.32], [0.17, -2.36, -0.1], [-0.39, -0.18, -2.18]]}, {"site": "O2", "mean": -2.22, "tensor": [[-2.2, -0.05, -0.41], [-0.05, -2.34, -0.2], [-0.52, -0.28, -2.12]]}]}, "ground_state": {"method": "r²SCAN", "program": "dft", "energy_above_hull_meV_per_atom": 40, "magnetic_order": "none"}, "notes_on_the_results": {"notes": ["The field's k-mesh was a little too coarse. So HSE06's response is corrected by two thirds of the change that r²SCAN shows from that mesh to a converged one, since HSE06's electronic permittivity changed by about that share in our tests. Uncorrected, the mean electronic permittivity is 4.06."]}, "run_times": {"this_property": ["HSE06 single point (10 atoms, 50 k-points): 13 s on 16 vCPUs (AMD EPYC).", "HSE06 DFPT permittivity and Born charges with their ground state (10 atoms, 50 k-points): 4.9 min on 16 vCPUs (AMD EPYC).", "r²SCAN DFPT permittivity and Born charges with their ground state (10 atoms, 50 k-points): 90 s on 4 vCPUs (AMD EPYC).", "r²SCAN DFPT permittivity and Born charges with their ground state (10 atoms, 5×5×5 k-mesh, further k-points of its own for the field's response): 22 s on 16 vCPUs (AMD EPYC).", "Together these used 94 vCPU-minutes."]}}